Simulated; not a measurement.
{"formula": "TiV5", "space_group": "P-1", "property": "relaxed structure and formation energy", "method": {"name": "r²SCAN", "program": "dft", "known_error": "On magnetic metals in our tests, it missed measured formation enthalpies by 0.08 eV per atom and volumes by 2% on average. Its competing phases and elements may have used any of our builds. Put on one zero, their energies agreed within 0.13 meV per atom in nine of ten, but about one magnetic run in fifty ended in another state."}, "notes": ["A learned potential took the relaxation's first steps, and DFT finished it. No distortion of lower symmetry was looked for, except any that an order of spins or orbitals brings, so the crystal may be unstable against one.", "The hull is built from a list of measured and predicted phases of these elements, in the same method. Most of those were relaxed by a learned potential and then loosely by DFT, which in a few left the potential's cell as it was.", "In our tests the cohesive energies of 22 transition metals missed by 0.4 eV per atom on average, and a compound carries its elements' errors in proportion.", "The states at the Fermi level are averaged over about 0.1 eV.", "A label such as V1 counts that element's sites, in the structure's order.", "The formation energy is relative to ω-Ti (lower in r²SCAN than its usual form) and bcc V.", "Our list of phases has no other structure of this formula, so none was compared."], "caution": "Some of these results are doubtful; see the notes after them.", "structure": {"cell": {"a": 4.079, "b": 4.774, "c": 5.087, "alpha": 67.21, "beta": 69.14, "gamma": 72.86}, "sites": [["Ti", "1a", 0, 0, 0], ["V", "1g", 0, 0.5, 0.5], ["V", "2i", 0.3393, 0.3549, 0.9998], ["V", "2i", 0.3391, 0.8348, 0.4917]], "relaxed_in": "r²SCAN", "before_relaxation": {"source": "a calculated one from the Alexandria database", "space_group": "P-1", "cell": {"a": 4.147, "b": 4.846, "c": 5.051, "alpha": 66.18, "beta": 68.07, "gamma": 70.5}, "sites": [["Ti", "1a", 0, 0, 0], ["V", "1g", 0, 0.5, 0.5], ["V", "2i", 0.3345, 0.3529, 0.9992], ["V", "2i", 0.3406, 0.8332, 0.4888]]}}, "values": {"formation_energy_eV_per_atom": 0.03, "energy_above_hull_meV_per_atom": 38, "cohesive_energy_eV_per_atom": 4.64, "band_gap_eV": 0.0, "states_at_fermi_level_per_eV_per_atom": 1.01, "unenhanced_sommerfeld_coefficient_mJ_per_K2_per_mol_of_atoms": 2.39, "density_g_per_cm3": 5.99, "volume_Å3_per_atom": 13.98, "magnetic_order": "antiferromagnetic", "kind_of_order_is_decided_in_this_method": true, "net_moment_μB_per_formula_unit": 0.0, "dimensions_of_bonding": 3, "is_polar": false, "nearest_neighbours_Å": {"V–V": 2.17, "Ti–V": 2.48}, "neighbours": {"Ti": "14 V at 2.48 to 3.01 Å", "V1": "12 V (2 at 2.38 and 10 at 2.68 to 3.08 Å, the nearest two 180° apart) and 2 Ti at 2.73 Å", "V2": "11 V (1 at 2.17 and 10 at 2.68 to 3.25 Å) and 3 Ti (1 at 2.48, 1 at 2.73 and 1 at 2.98 Å)", "V3": "11 V (2 at 2.37 to 2.38 and 9 at 2.70 to 3.12 Å, the nearest two 177° apart) and 3 Ti (1 at 2.76 and 2 at 3.01 Å)"}, "lowest_mixture_of_other_formulas": [{"formula": "TiV2", "space_group": "I4/mmm", "share_of_atoms": 0.5, "formation_energy_eV_per_atom": -0.016, "structure_is_from": "Alexandria"}, {"formula": "V", "share_of_atoms": 0.5}], "energy_above_that_mixture_meV_per_atom": 38}, "notes_on_the_results": {"notes": ["The relaxed crystal is itself among the listed phases, one from Alexandria.", "DFT often gives a metal weak moments that the real one lacks, so this one's may not be real."]}, "run_times": {"relaxation_and_ground_state": ["The learned potential PET-OMat, first guess at the structure, which DFT may not use (6 atoms): 14 s on 4 vCPUs (AMD EPYC).", "r²SCAN single point, 3 runs (spin-polarised): from 36 s (6 atoms, 120 k-points) to 26 min (12 atoms, 320 k-points, light settings) on 4 vCPUs, summing to 30 min.", "r²SCAN single point (12 atoms, 315 k-points, spin-polarised, light settings): 44 s on one H100 GPU.", "r²SCAN single point (12 atoms, 320 k-points, spin-polarised, light settings): 55 s on 16 vCPUs (AMD EPYC).", "r²SCAN relaxation, 2 runs: 9 s (6 atoms, 441 k-points, 8 steps) and 35 s (12 atoms, 540 k-points, spin-polarised, 6 steps) on 16 vCPUs (AMD EPYC).", "r²SCAN relaxation, 3 runs (6 atoms): from 34 s (1,080 k-points, 6 steps) to 2.2 min (441 k-points, spin-polarised, 7 steps) on 4 vCPUs, summing to 4.8 min.", "r²SCAN relaxation (12 atoms, 280 k-points, spin-polarised, 8 steps): 5 s on one H100 GPU.", "r²SCAN single point, 29 runs: from 10 s (6 atoms, 640 k-points, light settings) to 3.2 min (12 atoms, 280 k-points, spin-polarised, light settings) on 4 vCPUs, summing to 41 min.", "r²SCAN single point, 8 runs (spin-polarised, light settings): from 15 s (12 atoms, 315 k-points) to 35 s (12 atoms, 288 k-points) on 16 vCPUs, summing to 2.8 min.", "r²SCAN single point, 2 runs (12 atoms, spin-polarised, light settings): 3 s (280 k-points) and 3 s (320 k-points) on one H100 GPU.", "r²SCAN single point with band energies, 2 runs (12 atoms, 540 k-points, bands at 338 k-points, spin-polarised): 37 s each on 16 vCPUs (AMD EPYC).", "Together these used 6.6 vCPU-hours and 56 s of an H100."]}}